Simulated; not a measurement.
{"formula": "KPdF3", "space_group": "Pm-3m", "property": "relaxed structure and formation energy", "method": {"name": "r²SCAN", "program": "dft", "known_error": "On oxides and halides in our tests, it missed measured formation enthalpies by 0.07 eV per atom and volumes by 1% on average. Its competing phases and elements may have used any of our builds. Put on one zero, their energies agreed within 0.13 meV per atom in nine of ten, but about one magnetic run in fifty ended in another state."}, "notes": ["The hull is built from a list of measured and predicted phases of these elements, in the same method. Most of those were relaxed by a learned potential and then loosely by DFT, which in a few left the potential's cell as it was.", "In our tests the cohesive energies of 22 transition metals missed by 0.4 eV per atom on average, and a compound carries its elements' errors in proportion.", "The formation energy is relative to bcc K, fcc Pd (ferromagnetic in r²SCAN, unlike the real metal; the moments lower that metal by about 10 meV per Pd atom) and F₂ molecules.", "A real form can lie above another if it is made at high pressure or temperature. DFT can also misrank two forms, as r²SCAN puts rutile above anatase, and hcp Co above bcc.", "Its gap is called direct or indirect in the zone of the magnetic cell, which is twice as large as the crystal's primitive cell and folds its bands.", "r²SCAN can choose the wrong magnetic order, or give one to a crystal that really has none."], "caution": "Some of these results are doubtful; see the notes after them.", "values": {"formation_energy_eV_per_atom": -2.121, "energy_above_hull_meV_per_atom": 7, "cohesive_energy_eV_per_atom": 3.64, "band_gap_eV": 1.84, "gap_is_direct": false, "least_direct_gap_eV": 2.18, "density_g_per_cm3": 4.34, "volume_Å3_per_atom": 15.51, "magnetic_order": "antiferromagnetic", "kind_of_order_is_decided_in_this_method": true, "net_moment_μB_per_formula_unit": 0.0, "dimensions_of_bonding": 3, "is_polar": false, "nearest_neighbours_Å": {"Pd–F": 2.13, "K–F": 3.02}, "neighbours": {"K": "12 F at 3.02 Å [KF₁₂ cuboctahedron]", "Pd": "6 F at 2.13 Å [PdF₆ octahedron]", "F": "2 Pd at 2.13 Å (180° apart) and 4 K at 3.02 Å"}, "shortest_distances_of_other_pairs_Å": {"K–Pd": 3.69}, "lowest_mixture_of_other_formulas": [{"formula": "K2PdF6", "space_group": "P-3m1", "share_of_atoms": 0.9, "formation_energy_eV_per_atom": -2.335, "structure_is_from": "the Materials Project"}, {"formula": "Pd", "share_of_atoms": 0.1}], "energy_above_that_mixture_meV_per_atom": -20}, "measured": ["Measured on KPdF3 (orthorhombic, GdFeO3 type, Pnma): density 4.4 g/cm³ (calculated from X-ray cell)."], "structure": {"cell": {"a": 4.265}, "sites": [["K", "1a", 0, 0, 0], ["Pd", "1b", 0.5, 0.5, 0.5], ["F", "3c", 0, 0.5, 0.5]], "relaxed_in": "r²SCAN", "before_relaxation": {"source": "a calculated one from the Materials Project", "space_group": "Pm-3m", "cell": {"a": 4.309}, "sites": [["K", "1a", 0, 0, 0], ["Pd", "1b", 0.5, 0.5, 0.5], ["F", "3c", 0, 0.5, 0.5]]}}, "notes_on_the_results": {"notes": ["A learned potential took the relaxation's first steps, and DFT finished it. Its relaxation looked for no distortion of lower symmetry, except any that an order of spins or orbitals brings. A separate calculation of its harmonic phonons, in the same method, gave an imaginary mode. That may mean that the crystal would distort at 0 K, but in a metal or a magnet it can also be only an error of that calculation. These values are for the structure as given.", "Through its 6 F, Pd shares corners with 6 Pd (Pd–F–Pd 180°). That count leaves out K.", "The crystal lies 7 meV per atom above another structure of this formula, one from our own calculations in space group Pnma. That structure has a formation energy of −2.129 eV per atom and 15.2 Å³ per atom, and is listed with 20 atoms in its primitive cell. On its own mesh of k-points, that structure's gap is 1.9 eV in r²SCAN (a full calculation may find another magnetic order, and a gap that differs by about 1 eV).", "The relaxed crystal is itself among the listed phases, one from the Materials Project, and the Materials Project or the COD lists a sample in its space group.", "Without a U, the gap in r²SCAN of a compound with moments on an open d shell can be several times too narrow."]}, "run_times": {"relaxation_and_ground_state": ["r²SCAN single point, 15 runs: from 5 s (5 atoms, 500 k-points, light settings) to 13 s (5 atoms, 1,372 k-points, spin-polarised) on 4 vCPUs (AMD EPYC), summing to 2.0 min.", "r²SCAN relaxation, 6 runs (spin-polarised): from 9 s (5 atoms, 500 k-points, 3 steps) to 11 s (5 atoms, 500 k-points, 5 steps) on 4 vCPUs (AMD EPYC), summing to 61 s.", "r²SCAN single point with band energies, 5 runs (10 atoms, 6×6×6 k-mesh, spin-polarised): from 9 s (bands at 15 k-points) to 16 s (bands at 32 k-points) on 4 vCPUs (AMD EPYC), summing to 58 s.", "Together these used 16 vCPU-minutes."]}}